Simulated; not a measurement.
{"formula": "HgS", "space_group": "Fddd", "property": "Bader charges", "method": {"name": "r²SCAN+rVV10, with Bader's analysis of the density", "program": "our DFT code", "known_error": "In our tests on over 100 crystals, our DFT code's and VASP's mean charges of an element differed by 0.01 e in the median, and by about 0.3 e at most, in perchlorates, where our DFT code's match a calculation with all the electrons."}, "notes": ["A Bader charge is not an oxidation state: in a salt it's usually smaller, and in an alloy it also counts how the atoms share the space.", "Our own script averages the atoms' charges, and gives any maximum of the density on a bond between two like atoms of a non-metal or metalloid to those atoms.", "The values leave out spin–orbit coupling.", "The remaining notes are on the crystal's structure and ground state.", "Without spin–orbit coupling, a narrow gap in r²SCAN+rVV10 of a compound of Sb, Te, Hg or Tl can be too wide as well as too narrow."], "caution": "The crystal's structure or ground state is in some doubt; see the notes after the results.", "structure": {"origin_choice": 2, "cell": {"a": 7.833, "b": 11.19, "c": 12.353}, "sites": [["Hg", "16f", 0.125, 0.3351, 0.125], ["S", "16g", 0.125, 0.125, 0.2716]], "relaxed_in": "r²SCAN+rVV10", "starting_structure": "a calculated one from the Alexandria database"}, "values": {"mean_charges_e": {"Hg": 0.56, "S": -0.56}, "mean_basin_volumes_Å3": {"Hg": 29.6, "S": 28.4}}, "ground_state": {"method": "r²SCAN+rVV10", "program": "our DFT code", "energy_above_hull_meV_per_atom": 206, "magnetic_order": "none"}, "notes_on_the_results": {"notes": ["The basins leave out 14% of the cell, where the density is under 0.001 electrons per bohr³.", "The remaining notes are on the crystal's structure and ground state.", "The crystal lies 206 meV per atom above another structure of this formula, a measured one (COD 9012082) in space group P3_221."]}, "run_times": {"this_property": ["Our DFT code, r²SCAN+rVV10 single point with Bader charges (8 atoms, 189 k-points): 39 s on 4 vCPUs (Intel Xeon)."]}}